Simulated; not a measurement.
{"formula": "Ag2PbPuBr8", "space_group": "P-1", "property": "relaxed structure and formation energy", "method": {"name": "r²SCAN+rVV10", "program": "dft", "known_error": "On compounds of Pa to Cm in our tests, with or without rVV10, it missed over 50 measured formation enthalpies by 0.07 to 0.08 eV per atom and 147 volumes by 2.2% on average."}, "notes": ["A learned potential took the relaxation's first steps, and DFT finished it. No distortion of lower symmetry was looked for, except any that an order of spins or orbitals brings, so the crystal may be unstable against one.", "The values with spin–orbit coupling rest on a further run, with no atom moved and the spins started along c. All the others leave it out. With Pa to Cm we haven't tested the coupling's effect on the formation energy against measurement, and it can differ much between functionals and between programs.", "The hull is built from a list of measured and predicted phases of these elements, in the same method. Most of those were relaxed by a learned potential and then loosely by DFT, which in a few left the potential's cell as it was.", "In our tests the cohesive energies of 22 transition metals missed by 0.4 eV per atom on average, and a compound carries its elements' errors in proportion.", "In our tests the cohesive energies of Th to Cm missed by up to 1 eV per atom.", "Without spin–orbit coupling, which lowers free atoms of Tl, Pb, Bi and Po, the cohesive energy is too high.", "The density takes Pu's mass number as 244.", "A label such as Br1 counts that element's sites, in the structure's order.", "Our list of phases has no other structure of this formula, so none was compared.", "A partly filled 5f shell has several states in r²SCAN, and a calculation can end in one that is up to 0.1 eV per atom above the lowest, with another gap and another ranking of the magnetic orders.", "The moments on plutonium are the spins alone, without the orbital moment, which opposes the spin and is usually as large or larger. The real moments on plutonium, and their order, may be quite different, or they may vanish. With five 5f electrons plutonium's real moment is about 1 μB at most, and with six it is zero, so a larger spin here doesn't mean a larger real moment.", "Plutonium has no stable isotope, so this crystal is radioactive.", "Its two gaps alone don't show whether spin–orbit coupling has inverted the bands.", "r²SCAN+rVV10 can choose the wrong magnetic order, or give one to a crystal that really has none."], "caution": "Some of these results are doubtful; see the notes after them.", "values": {"formation_energy_eV_per_atom": -1.038, "energy_above_hull_meV_per_atom": 33, "cohesive_energy_eV_per_atom": 3.12, "band_gap_eV": 0.17, "gap_is_direct": false, "least_direct_gap_eV": 0.23, "density_g_per_cm3": 5.8, "volume_Å3_per_atom": 31.15, "magnetic_order": "ferromagnetic", "kind_of_order_is_decided_in_this_method": false, "net_moment_μB_per_formula_unit": 4.0, "formation_energy_with_spin_orbit_eV_per_atom": -1.021, "band_gap_with_spin_orbit_eV": 0.28, "dimensions_of_bonding": 3, "is_polar": false, "nearest_neighbours_Å": {"Ag–Br": 2.58, "Pu–Br": 2.74, "Pb–Br": 2.98}, "neighbours": {"Ag": "4 Br at 2.58 to 2.91 Å [AgBr₄, with angles of 90 to 155°]", "Pb": "6 Br (2 at 2.98, 2 at 3.03 and 2 at 3.08 Å) [PbBr₆ octahedron, angles 77 to 103°]", "Pu": "6 Br (2 at 2.74, 2 at 2.77 and 2 at 2.82 Å) [PuBr₆ octahedron, angles 86 to 94°]", "Br1": "1 Pu at 2.82 Å, 1 Ag at 2.91 Å and 1 Pb at 3.08 Å", "Br2": "1 Pu at 2.77 Å and 1 Pb at 3.03 Å", "Br3": "1 Ag at 2.58 Å and 1 Pu at 2.74 Å", "Br4": "2 Ag at 2.59 and 2.85 Å and 1 Pb at 2.98 Å"}, "shortest_distances_of_other_pairs_Å": {"Ag–Ag": 3.72, "Ag–Pu": 3.93}, "lowest_mixture_of_other_formulas": [{"formula": "Ag5Br6", "space_group": "C2/m", "share_of_atoms": 0.367, "formation_energy_eV_per_atom": -0.418, "structure_is_from": "Alexandria"}, {"formula": "PbBr2", "space_group": "Pnma", "share_of_atoms": 0.25, "formation_energy_eV_per_atom": -1.055, "structure_is_from": "the Materials Project"}, {"formula": "PuBr4", "space_group": "C2/c", "share_of_atoms": 0.25, "formation_energy_eV_per_atom": -1.583, "structure_is_by_analogy": true}, {"formula": "PuBr3", "space_group": "C2/m", "share_of_atoms": 0.133, "formation_energy_eV_per_atom": -1.936, "structure_is_from": "the Materials Project"}], "energy_above_that_mixture_meV_per_atom": 33}, "structure": {"cell": {"a": 6.735, "b": 6.802, "c": 8.826, "alpha": 70.78, "beta": 90.61, "gamma": 79.14}, "sites": [["Ag", "2i", 0.5185, 0.2833, 0.1973], ["Pb", "1a", 0, 0, 0], ["Pu", "1b", 0, 0, 0.5], ["Br", "2i", 0.0884, 0.2728, 0.2013], ["Br", "2i", 0.13, 0.2323, 0.6723], ["Br", "2i", 0.3782, 0.7595, 0.509], ["Br", "2i", 0.4184, 0.7363, 0.087]], "relaxed_in": "r²SCAN+rVV10", "before_relaxation": {"source": "a calculated one from the Alexandria database", "space_group": "P-1", "cell": {"a": 7.066, "b": 7.344, "c": 8.866, "alpha": 73.09, "beta": 89.94, "gamma": 78.02}, "sites": [["Ag", "2i", 0.4672, 0.34, 0.1837], ["Pb", "1a", 0, 0, 0], ["Pu", "1b", 0, 0, 0.5], ["Br", "2i", 0.0972, 0.246, 0.2116], ["Br", "2i", 0.1244, 0.2134, 0.6768], ["Br", "2i", 0.3636, 0.7639, 0.5285], ["Br", "2i", 0.4015, 0.7422, 0.0768]]}}, "notes_on_the_results": {"notes": ["The crystal's relaxation moved far from the starting structure.", "Through its 4 Br, Ag shares an edge with 1 Ag, and corners with 3 Pb and 2 Pu. Through its 6 Br, Pb shares edges with 2 Pu, and corners with 6 Ag. Through its 6 Br, Pu shares edges with 2 Pb, and corners with 4 Ag.", "The formation energy is relative to fcc Ag, fcc Pb, distorted δ-Pu (not its usual form, antiferromagnetic in r²SCAN+rVV10, unlike the real metal) and solid Br₂.", "The magnetic order is undecided, since the lowest states are too close to rank with confidence.", "The band gap is indirect, from the zone-boundary point k = (0.5, 0, −0.5) to the zone-boundary point k = (0.5, 0, 0). Both edges of the gap belong to the majority spin. The least direct gap within one spin lies at a point near k = (−0.24, 0.2, 0.58). r²SCAN puts the filled 5f levels of plutonium too high and the empty ones too low, so the real gap may be much wider than r²SCAN's, as it was by 1.5 to 2 eV in our tests of three dioxides. Here k is in the reciprocal axes of the conventional cell."]}, "run_times": {"relaxation_and_ground_state": ["The learned potential PET-OMat, first guess at the structure, which DFT may not use (12 atoms): 10 s on 4 vCPUs (Intel Xeon).", "r²SCAN+rVV10 single point, 24 runs (spin-polarised): from 45 s (24 atoms, 36 k-points, light settings) to 5.5 min (12 atoms, 120 k-points) on 16 vCPUs, summing to 44 min.", "r²SCAN+rVV10 relaxation, with its SCF unconverged (12 atoms, 48 k-points, spin-polarised): 2.5 min on 16 vCPUs (Intel Xeon).", "r²SCAN+rVV10 relaxation, 2 runs (12 atoms, spin-polarised): 2.3 min (60 k-points, 2 steps) and 36 min (48 k-points, 19 steps) on 16 vCPUs (Intel Xeon).", "r²SCAN+rVV10 single point with band energies, 4 runs (12 atoms, spin-polarised): from 97 s (40 k-points, bands at 18 k-points) to 2.9 min (120 k-points, bands at 197 k-points) on 16 vCPUs (Intel Xeon), summing to 9.6 min.", "r²SCAN+rVV10+SOC single point with band energies, 2 runs (12 atoms, 40 k-points): 3.3 min (bands at 18 k-points) and 15 min (with a search for the band edges over many further k-points) on 16 vCPUs (Intel Xeon).", "Together these used 30 vCPU-hours."]}}